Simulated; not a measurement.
{"formula": "Tl2CdBr4", "space_group": "Pbam", "property": "lattice thermal conductivity", "of": {"temperature_K": 300}, "method": {"name": "the phonons' Boltzmann equation by relaxation times, with three-phonon and isotope scattering, and wave-like tunnelling between branches, on forces from r²SCAN+rVV10", "program": "The DFT code and phono3py 4.13, with our own scripts for the force constants", "known_error": "In our tests near 300 K, some in PBEsol, crystals that were too anharmonic for this method or had imaginary modes came out at 0.3 to 4 times the measured value."}, "notes": ["The crystal is taken as perfectly ordered, and any mixing of its elements on one kind of site, as in a solid solution, would usually lower the conductivity, and greatly if their masses differ widely.", "An element's sites are numbered in the order in which the structure lists them.", "Wavevectors q are in the reciprocal axes of the conventional cell.", "The vibrations are calculated without spin–orbit coupling, which can shift them with such heavy atoms.", "The remaining notes are on the crystal's structure and ground state.", "Without spin–orbit coupling, the gap in r²SCAN+rVV10 of a halide of Tl or Pb is typically about 10% too narrow.", "With spin–orbit coupling a gap in r²SCAN+rVV10 is usually too narrow, so it needn't be nearer the real one than the gap without."], "caution": "Some of these results are doubtful; see the notes after them.", "structure": {"cell": {"a": 8.584, "b": 12.452, "c": 4.214}, "sites": [["Tl", "4g", 0.0811, 0.3291, 0], ["Cd", "2b", 0, 0, 0.5], ["Br", "4g", 0.199, 0.0672, 0], ["Br", "4h", 0.135, 0.8031, 0.5]], "relaxed_in": "r²SCAN+rVV10", "starting_structure": "a calculated one, made by putting other elements into a structure from the Materials Project or the Crystallography Open Database and relaxing it with the learned potential PET-OMat"}, "values": {"conductivity_W_per_m_K": null}, "ground_state": {"method": "r²SCAN+rVV10", "program": "dft", "energy_above_hull_meV_per_atom": 25, "magnetic_order": "none"}, "notes_on_the_results": {"notes": ["The conductivity isn't settled, since the fitted force constants give imaginary phonons, among them one of 7i cm⁻¹ at q = (0, 0, 1/2) (in the Brillouin zone of Pbam), with 56% of its kinetic energy on Tl and 40% on Br (35% on Br2), which may be the fit's error or a real instability.", "With the imaginary modes simply left out, phono3py gives 0.39 W/(m K) at 300 K, as a mean over directions, with principal values from 0.33 to 0.45. That is by relaxation times and tunnelling, and without four-phonon scattering. It may be far off, and counts as no value. In our test in DFT, five real crystals with modes of up to 110i cm⁻¹ came out at 0.3 to 1.9 times their measured conductivities.", "In its harmonic spectrum, by frozen waves, a mode at Γ or on the zone's boundary is too soft, beside the calculation's noise, to be sure of its frequency or that it's real."]}, "run_times": {"this_property": ["Drawing of randomly displaced supercells: 1 s on 4 vCPUs (AMD EPYC).", "r²SCAN+rVV10 single point, 84 runs: from 7 s (56 atoms, 2 k-points) to 37 s (70 atoms, 3 k-points) on 16 vCPUs (Intel Xeon), summing to 23 min.", "r²SCAN+rVV10 single point, 20 runs: from 24 s (42 atoms, 2 k-points) to 28 s (56 atoms, 1 k-point) on 4 vCPUs (Intel Xeon), summing to 8.7 min.", "r²SCAN DFPT permittivity and Born charges with their ground state (14 atoms, 30 k-points, further k-points of its own for the field's response): 23 s on 16 vCPUs (Intel Xeon).", "phono3py, harmonic phonons, after a fit of force constants to given forces (14 atoms, 595 q-points): 46 s on 16 vCPUs (Intel Xeon).", "phono3py, phonon Boltzmann transport by relaxation times with three-phonon scattering, after a fit of force constants to given forces (14 atoms, 595 q-points): 2.0 min on 16 vCPUs (Intel Xeon).", "Together these used 7.4 vCPU-hours."]}}